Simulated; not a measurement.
{"material": "amorphous Si₈₆Ti₁₄ oxide", "family": "silicate glasses and oxynitrides", "design": {"base": "Si", "second": "Ti", "second_percent": 14, "third": null, "third_percent": 0, "fourth": null, "fourth_percent": 0, "nitrogen": 0}, "nominal_atomic_percent": {"O": 66.67, "Si": 28.67, "Ti": 4.67}, "method": "One cell of this glass, which learned potentials quenched from the melt and DFT then relaxed. One cell's values scatter about the glass's. Springs kept the hot anions from pairing. So fast a quench leaves more disorder than a real glass has, and the composition may really crystallise or unmix. VASP then calculated the cells in r²SCAN+rVV10 at one k-point, without spin. A cell counts as relaxed if no force is over 0.15 eV/Å. A learned potential proposes how the ions follow a strain or a field, and directions in which it slides are pinned. That can leave one cell's modulus a fifth too high. The moduli are Voigt's averages, an upper bound. Neighbours are counted within 1.32 times the cation's usual distance to its three nearest anions, and their means are over the cations. The mean bond length averages each kind of bond's median. The formation energy is from the elements' crystals and molecules, whose runs had their own cutoff and k-meshes, with no correction. The electrons' responses are plain r²SCAN's. The spectrum is of independent electrons on a finer mesh, with the empty bands raised by HSE06's shift. Tauc's line is fitted where α is 30,000 to 100,000 per cm, and no gap is given where it ends well below the cells' lowest transitions. The index is at 633 nm, from ε∞ in a finite field, with that spectrum's dispersion.", "check_against_measurements": {"summary": "Against measurements on dense films and bulk glasses of oxides and oxynitrides, this method's mean error, and its root-mean-square error in a change, were: density 1% low and 5% (45 cases); Young's modulus 18% low and 21% (29 cases); index 1% high and 3% (34 cases); dielectric constant κ 3% low and 37% (76 cases); Tauc gap 13% low and 23% (31 cases, and 1 with no value). Over amorphous materials of all sorts, they were 1% high and 2% for 50 bond lengths, and 1% high and 13% for 53 coordination numbers. No formation energy or thermal conductivity was compared.", "properties": {"density": {"bar": "met", "least_change_taken_as_resolved": "12%"}, "Young's modulus": {"bar": "missed, with an error in a change of 21% (23% among films), against a bar of 11% and 64% for predicting no change", "least_change_taken_as_resolved": "26%"}, "refractive index": {"bar": "missed, with an error in a change of 4.1% among films, against a bar of 3.5% and 19% for predicting no change", "least_change_taken_as_resolved": "7%"}, "dielectric constant κ": {"bar": "missed, with an error in a change of 37% (45% among films), against a bar of 15% and 90% for predicting no change", "least_change_taken_as_resolved": "57%"}, "Tauc gap": {"bar": "missed, with an error in a change of 23%, against a bar of 9% and 39% for predicting no change", "least_change_taken_as_resolved": "26%"}, "mean bond length": {"bar": "missed, with an error in a change of 2.7% among films, against a bar of 2% and 22% for predicting no change", "least_change_taken_as_resolved": "4%"}, "mean coordination number": {"bar": "missed, with an error in a change of 13% (15% among films), against a bar of 10% and 69% for predicting no change", "least_change_taken_as_resolved": "17%"}}}, "atoms_in_the_cell": {"O": 66, "Si": 29, "Ti": 4}, "density_g_per_cm3": 2.425, "youngs_modulus_gpa": 76.39, "mean_coordination": 4.0, "mean_bond_length_angstrom": 1.643, "formation_energy_ev_per_atom": -3.016, "bulk_modulus_gpa": 50.73, "shear_modulus_gpa": 30.579, "failures": [], "structure_from_the_learned_potential": {"cubic_cell_side_angstrom": 11.222, "positions_angstrom": {"O": [[10.162, 1.971, 9.371], [3.598, 5.529, 3.692], [0.163, 11.02, 0.645], [6.18, 9.233, 9.6], [9.951, 8.843, 0.567], [7.486, 11.092, 4.82], [3.109, 9.245, 3.87], [6.259, 2.898, 10.967], [9.538, 2.076, 6.889], [4.414, 8.075, 7.843], [2.411, 0.896, 1.72], [10.046, 0.236, 5.03], [11.094, 4.233, 10.362], [3.714, 2.508, 10.707], [5.085, 2.672, 2.01], [5.185, 2.625, 8.543], [5.639, 9.404, 3.133], [3.621, 2.964, 4.155], [4.823, 6.879, 10.29], [7.295, 8.662, 1.264], [10.349, 4.505, 5.585], [5.415, 5.221, 5.65], [5.101, 10.049, 5.537], [9.854, 7.141, 4.99], [1.272, 4.238, 7.165], [1.281, 8.702, 0.009], [5.198, 0.883, 3.99], [6.947, 3.486, 6.719], [7.611, 1.747, 8.515], [9.045, 5.143, 0.389], [5.007, 9.861, 0.646], [7.088, 4.463, 1.849], [9.081, 9.752, 3.198], [10.996, 9.909, 9.468], [0.188, 0.196, 7.306], [2.328, 3.851, 2.007], [5.898, 1.061, 6.557], [0.138, 6.412, 0.544], [1.045, 2.168, 11.052], [8.763, 1.225, 2.92], [4.787, 4.898, 0.732], [8.783, 4.096, 8.65], [2.739, 6.545, 0.638], [9.714, 2.356, 0.624], [4.881, 7.555, 4.8], [9.496, 3.843, 2.693], [5.267, 0.485, 10.054], [0.517, 2.202, 5.617], [7.181, 6.37, 8.875], [5.024, 7.38, 1.63], [0.053, 1.668, 2.569], [7.947, 5.165, 4.857], [6.307, 3.213, 4.223], [8.8, 6.561, 2.471], [1.412, 4.353, 4.468], [9.811, 6.362, 9.498], [0.928, 10.408, 3.045], [3.555, 9.611, 9.706], [8.899, 6.159, 7.058], [10.513, 9.017, 6.996], [1.316, 7.824, 2.465], [3.107, 6.191, 6.214], [2.291, 7.093, 8.873], [1.834, 9.399, 7.802], [0.789, 8.634, 4.889], [0.481, 6.779, 6.723]], "Si": [[5.041, 2.424, 3.608], [0.583, 3.812, 5.743], [5.96, 0.162, 5.227], [9.032, 2.514, 8.36], [2.702, 4.168, 3.545], [9.797, 2.29, 2.241], [4.231, 6.128, 5.066], [10.363, 5.589, 10.812], [5.872, 3.757, 1.067], [11.18, 9.637, 11.053], [8.611, 5.026, 1.939], [10.969, 7.939, 5.877], [6.389, 2.213, 7.553], [10.68, 1.138, 6.215], [8.63, 5.715, 8.562], [5.733, 8.833, 1.64], [4.333, 6.417, 0.536], [4.99, 10.14, 10.276], [9.298, 5.715, 5.575], [1.553, 9.017, 3.543], [4.63, 9.063, 4.348], [8.852, 11.18, 3.968], [0.289, 9.928, 7.923], [6.678, 4.291, 5.351], [0.886, 0.385, 1.981], [1.389, 7.36, 0.909], [5.134, 2.098, 10.075], [10.79, 2.67, 10.673], [3.006, 8.554, 8.576]], "Ti": [[5.786, 7.578, 8.976], [8.898, 8.384, 1.979], [1.854, 5.973, 7.446], [2.51, 2.464, 0.81]]}}, "structure_relaxed_by_dft": {"cubic_cell_side_angstrom": 11.219, "positions_angstrom": {"O": [[10.152, 1.953, 9.374], [3.598, 5.529, 3.683], [0.173, 11.015, 0.67], [6.188, 9.234, 9.578], [9.965, 8.834, 0.567], [7.475, 11.075, 4.815], [3.115, 9.205, 3.84], [6.259, 2.885, 10.954], [9.546, 2.075, 6.886], [4.416, 8.06, 7.835], [2.422, 0.909, 1.734], [10.041, 0.228, 5.033], [11.099, 4.218, 10.358], [3.708, 2.505, 10.694], [5.07, 2.686, 1.996], [5.178, 2.626, 8.531], [5.651, 9.396, 3.133], [3.595, 2.962, 4.134], [4.814, 6.933, 10.297], [7.318, 8.67, 1.251], [10.327, 4.514, 5.571], [5.38, 5.21, 5.674], [5.077, 10.055, 5.527], [9.844, 7.153, 5.001], [1.254, 4.228, 7.154], [1.293, 8.703, 0.003], [5.197, 0.888, 3.971], [6.951, 3.493, 6.712], [7.605, 1.742, 8.504], [9.053, 5.145, 0.388], [5.008, 9.833, 0.639], [7.086, 4.464, 1.831], [9.099, 9.741, 3.202], [11.005, 9.931, 9.473], [0.213, 0.198, 7.29], [2.31, 3.868, 1.987], [5.891, 1.074, 6.538], [0.158, 6.4, 0.53], [1.043, 2.147, 11.057], [8.761, 1.216, 2.924], [4.788, 4.899, 0.69], [8.786, 4.086, 8.656], [2.756, 6.571, 0.676], [9.713, 2.349, 0.63], [4.891, 7.548, 4.808], [9.487, 3.84, 2.697], [5.264, 0.479, 10.047], [0.507, 2.21, 5.586], [7.175, 6.343, 8.915], [5.072, 7.355, 1.644], [0.057, 1.675, 2.578], [7.918, 5.182, 4.848], [6.279, 3.231, 4.213], [8.801, 6.561, 2.476], [1.392, 4.373, 4.45], [9.821, 6.353, 9.488], [0.938, 10.418, 3.079], [3.556, 9.598, 9.701], [8.866, 6.155, 7.058], [10.507, 9.019, 7.006], [1.266, 7.834, 2.468], [3.066, 6.207, 6.197], [2.3, 7.067, 8.89], [1.831, 9.375, 7.808], [0.811, 8.617, 4.915], [0.464, 6.768, 6.754]], "Si": [[5.022, 2.429, 3.595], [0.565, 3.823, 5.724], [5.948, 0.164, 5.214], [9.031, 2.506, 8.358], [2.685, 4.178, 3.527], [9.792, 2.286, 2.248], [4.214, 6.13, 5.068], [10.373, 5.581, 10.803], [5.869, 3.759, 1.049], [11.189, 9.642, 11.055], [8.61, 5.027, 1.938], [10.968, 7.934, 5.893], [6.387, 2.219, 7.541], [10.686, 1.138, 6.205], [8.624, 5.706, 8.567], [5.755, 8.823, 1.64], [4.345, 6.427, 0.542], [4.994, 10.127, 10.266], [9.271, 5.724, 5.571], [1.548, 9.01, 3.554], [4.634, 9.052, 4.341], [8.848, 11.165, 3.972], [0.296, 9.931, 7.925], [6.656, 4.299, 5.348], [0.898, 0.39, 2.005], [1.389, 7.366, 0.915], [5.126, 2.092, 10.063], [10.788, 2.656, 10.671], [3.008, 8.528, 8.579]], "Ti": [[5.796, 7.577, 8.965], [8.912, 8.38, 1.978], [1.845, 5.952, 7.459], [2.509, 2.466, 0.808]]}}, "run_times": ["melt and quench on the learned potential PET-MAD-S 1.6 (with VASP's single points, to correct its pressure), 6 runs (99 to 102 atoms): 4,666 to 8,070 s each on 4 vCPUs (AMD EPYC).", "r²SCAN+rVV10 relaxation in VASP, 6 runs (99 to 102 atoms): 449 to 2,709 s each on 16 vCPUs (AMD EPYC, Intel Xeon).", "r²SCAN response to a field in VASP, 4 runs (99 to 102 atoms): 1,548 to 2,677 s each on 16 vCPUs (AMD EPYC).", "r²SCAN response to a field in VASP (again, by damped steps, as the Born charges had missed their sum rule), 2 runs (99 to 102 atoms): 2,260 to 3,185 s each on 16 vCPUs (AMD EPYC).", "r²SCAN+rVV10 force constants in VASP, 4 runs (99 to 102 atoms): 777 to 1,335 s each on 16 vCPUs (AMD EPYC).", "r²SCAN+rVV10 elastic constants in VASP, 6 runs (99 to 102 atoms): 764 to 1,533 s each on 16 vCPUs (AMD EPYC, Intel Xeon).", "HSE06 levels in VASP, 4 runs (99 to 102 atoms): 205 to 268 s each on 16 vCPUs (AMD EPYC, Intel Xeon).", "r²SCAN optical spectrum in VASP, 4 runs (99 to 102 atoms): 366 to 877 s each on 16 vCPUs (AMD EPYC, Intel Xeon)."]}